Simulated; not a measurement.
{"formula": "NiMn(SeO4)2", "space_group": "P-3m1", "property": "relaxed structure and formation energy", "method": {"name": "r²SCAN+U (U = 2.4 eV on Ni and 1.7 eV on Mn)", "program": "dft", "known_error": "On oxides and halides with a U in our tests, it missed measured formation enthalpies by 0.03 eV per atom and volumes by 1% on average. Its competing phases and elements may have used any of our builds. Put on one zero, their energies agreed within 0.13 meV per atom in nine of ten, but about one magnetic run in fifty ended in another state."}, "notes": ["A learned potential took the relaxation's first steps, and DFT finished it. No distortion of lower symmetry was looked for, except any that an order of spins or orbitals brings, so the crystal may be unstable against one.", "The hull is built from a list of measured and predicted phases of these elements, in the same method. Most of those were relaxed by a learned potential and then loosely by DFT, which in a few left the potential's cell as it was.", "The energies of the metals with a U, and of O₂, F₂ and Cl₂, each have a shift that is fitted to measured formation enthalpies.", "A label such as O1 counts that element's sites, in the structure's order.", "The formation energy is relative to Ni's fitted energy, Mn's fitted energy, trigonal Se and O₂'s fitted energy.", "Our list of phases has no other structure of this formula, so none was compared.", "Its gap is called direct or indirect in the zone of the magnetic cell, which is twice as large as the crystal's primitive cell and folds its bands.", "In our tests on oxides, the gap in r²SCAN with a U missed measured ones by 0.5 eV on average, and was about as often too wide as too narrow.", "r²SCAN+U can choose the wrong magnetic order, or give one to a crystal that really has none."], "values": {"formation_energy_eV_per_atom": -1.041, "energy_above_hull_meV_per_atom": 136, "band_gap_eV": 3.0, "gap_is_direct": true, "least_direct_gap_eV": 3.0, "density_g_per_cm3": 4.3, "volume_Å3_per_atom": 12.85, "magnetic_order": "antiferromagnetic", "kind_of_order_is_decided_in_this_method": true, "net_moment_μB_per_formula_unit": 0.0, "dimensions_of_bonding": 3, "is_polar": false, "nearest_neighbours_Å": {"Se–O": 1.61, "Ni–O": 2.05, "Mn–O": 2.29}, "neighbours": {"Ni": "6 O at 2.05 Å [NiO₆ octahedron, angles 80 to 100°]", "Mn": "6 O at 2.29 Å", "Se": "4 O (1 at 1.61 and 3 at 1.66 Å) [SeO₄ tetrahedron]", "O1": "1 Se at 1.61 Å", "O2": "1 Se at 1.66 Å, 1 Ni at 2.05 Å and 1 Mn at 2.29 Å"}, "shortest_distances_of_other_pairs_Å": {"Ni–Mn": 3.1}, "lowest_mixture_of_other_formulas": [{"formula": "NiSeO4", "space_group": "Cmcm", "share_of_atoms": 0.5, "formation_energy_eV_per_atom": -0.986, "structure_is_from": "the Materials Project"}, {"formula": "Mn(SeO3)2", "space_group": "P2_1/c", "share_of_atoms": 0.375, "formation_energy_eV_per_atom": -1.211, "structure_is_from": "the Materials Project"}, {"formula": "MnO2", "space_group": "P4_2/mnm", "share_of_atoms": 0.125, "formation_energy_eV_per_atom": -1.836, "structure_is_from": "the Materials Project"}], "energy_above_that_mixture_meV_per_atom": 136}, "structure": {"cell": {"a": 5.355, "c": 6.209}, "sites": [["Ni", "1a", 0, 0, 0], ["Mn", "1b", 0, 0, 0.5], ["Se", "2d", "1/3", "2/3", 0.3024], ["O", "2d", "1/3", "2/3", 0.5616], ["O", "6i", 0.163, 0.837, 0.2223]], "relaxed_in": "r²SCAN+U (U = 2.4 eV on Ni and 1.7 eV on Mn)", "before_relaxation": {"source": "a calculated one from the Alexandria database", "space_group": "P-3m1", "cell": {"a": 5.423, "c": 6.317}, "sites": [["Ni", "1a", 0, 0, 0], ["Mn", "1b", 0, 0, 0.5], ["Se", "2d", "1/3", "2/3", 0.3018], ["O", "2d", "1/3", "2/3", 0.5605], ["O", "6i", 0.1618, 0.8382, 0.2226]]}}, "notes_on_the_results": {"notes": ["Through its 6 O, Ni shares faces with 2 Mn, and corners with 6 Se. Through its 6 O, Mn shares faces with 2 Ni, and corners with 6 Se. Through its 4 O, Se shares corners with 3 Ni and 3 Mn.", "Occupations of the d shells' natural orbitals, out of 1 for each spin, with U = 1.7 eV on Mn and 2.4 eV on Ni: Ni, majority 1.00 × 2, 0.99 × 3 and minority 1.00 × 2, 0.99, 0.11 × 2; Mn, majority 1.00 × 2, 0.99 × 3 and minority 0.07 × 2, 0.02 × 3."]}, "run_times": {"relaxation_and_ground_state": ["The learned potential PET-OMat, first guess at the structure, which DFT may not use (12 atoms): 11 s on 4 vCPUs (AMD EPYC).", "r²SCAN+U single point, 9 runs (spin-polarised): from 8 s (12 atoms, 72 k-points) to 23 s (24 atoms, 32 k-points, light settings) on 4 vCPUs (AMD EPYC), summing to 2.1 min.", "r²SCAN+U single point (24 atoms, 144 k-points, spin-polarised): 25 s on 16 vCPUs (AMD EPYC).", "r²SCAN+U relaxation (12 atoms, 72 k-points, spin-polarised, 6 steps): 19 s on 4 vCPUs (AMD EPYC).", "r²SCAN+U single point with band energies, 2 runs (24 atoms, 144 k-points, spin-polarised): 21 s (bands at 5 k-points) and 33 s (bands at 92 k-points) on 16 vCPUs (AMD EPYC).", "Together these used 32 vCPU-minutes."]}}